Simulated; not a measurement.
{"formula": "Zr3Ti2Zn3", "space_group": "Immm", "property": "plasma frequency and Fermi velocity", "method": {"name": "r²SCAN", "program": "The DFT code and BoltzTraP2 26.3.1", "known_error": "In our tests on 28 metals, its plasma frequencies missed the measured ones by 13% in the median and were mostly too high, most of all in the magnets Fe and FeSn, at 1.7 and 2.6 times the measured."}, "notes": ["BoltzTraP2 interpolated the bands from 627 irreducible k-points. The sums over the Fermi surface are at 300 K, without spin–orbit coupling. The plasma frequency is Drude's, unscreened. All electrons are taken to have one mean free path λ, which isn't calculated. Correlations that make electrons heavier are left out.", "These are the figures of the magnetic order that is given, and can change much with that order.", "The remaining notes are on the crystal's structure and ground state.", "r²SCAN can give a metal moments that are too large, or that the real one lacks, and can choose the wrong order."], "caution": "The crystal's structure or ground state is in some doubt; see the notes after the results.", "structure": {"cell": {"a": 3.32, "b": 4.63, "c": 18.993}, "sites": [["Zr", "2a", 0, 0, 0], ["Zr", "4j", 0.5, 0, 0.3752], ["Ti", "4i", 0, 0, 0.2427], ["Zn", "2c", 0.5, 0.5, 0], ["Zn", "4j", 0.5, 0, 0.1284]], "relaxed_in": "r²SCAN", "starting_structure": "a calculated one from the Alexandria database"}, "values": {"plasma_frequency_eV": 2.6, "rms_fermi_velocity_1e5_m_per_s": 2.87, "resistivity_times_mean_free_path_1e-16_ohm_m2": 21.9, "lowest_plasma_frequency_eV": 1.43, "highest_plasma_frequency_eV": 3.13, "resistivity_times_mean_free_path_along_best_axis_1e-16_ohm_m2": 15.1, "resistivity_times_mean_free_path_along_worst_axis_1e-16_ohm_m2": 67.7, "spin_polarisation_of_current_percent": 7}, "ground_state": {"method": "r²SCAN", "program": "dft", "energy_above_hull_meV_per_atom": 34, "magnetic_order": "ferromagnetic", "kind_of_order_is_decided_in_this_method": false}, "notes_on_the_results": {"notes": ["The plasma frequency is 3.13 eV along a, 2.90 along b and 1.43 along c, with a root mean square of 2.60.", "The resistivity times λ is 15.1 × 10⁻¹⁶ Ω m² along a, 17.7 along b and 67.7 along c, with a harmonic mean of 21.9.", "The mean plasma frequency is 1.90 eV for the majority spin and 1.77 eV for the minority spin, which add in squares. In these sums the two spins have 0.35 and 0.22 states per eV and atom, with root-mean-square velocities of 2.69 and 3.13 × 10⁵ m/s. With one relaxation time, the current's spin polarisation is 7%, in favour of the majority spin.", "The remaining notes are on the crystal's structure and ground state.", "The magnetic order is undecided, since the lowest states are too close to rank with confidence."]}, "run_times": {"this_property": ["r²SCAN single point with band energies, 5 runs (8 atoms, 960 k-points, spin-polarised): from 21 s (bands at 268 k-points) to 32 s (bands at 320 k-points) on 16 vCPUs (AMD EPYC), summing to 2.2 min.", "BoltzTraP2, band interpolation and Boltzmann transport, 3 runs (8 atoms, 13 bands): from 4 s (98 irreducible k-points) to 5 s (627 irreducible k-points) on 4 vCPUs (AMD EPYC), summing to 13 s.", "Together these used 36 vCPU-minutes."]}}